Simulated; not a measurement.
{"material": "amorphous SiO₂/largely crystalline HfO₂ with an oxide layer of 75% Nb and 25% Sr", "family": "dipole layers between amorphous silica and largely crystalline hafnia", "design": {"dopant": "Sr", "codopant": "Nb", "share": 75}, "added_cations_1e14_per_cm2": {"Nb": 5.44, "Sr": 1.81}, "method": "Learned potentials made this structure. NEP89 quenched the two films, and PET-MAD relaxed them, and then, with every mass set to 25 u, melted the middle of the stack at 5000 K, held it at 3200 K for 4.5 ps, cooled it to 1400 K in 9 ps and then to 100 K, and relaxed it. r²SCAN at 500 eV (PAW, Γ point, dipole correction) then relaxed it for up to 12 steps, towards 0.12 eV/Å. Atoms tagged 0 stayed where the potentials put them, and those tagged 2 moved as one body. The undoped stacks' and crystalline oxides' values were calculated beforehand in the DFT code, with the same PAW files. A threshold shift is the vacuum step of a blank, which is the same stack with a layer of HfO₂, less this stack's.", "check_against_measurements": "This method missed its check: for six elements, differences between mean shifts were 0.32 V off, where 0.25 was allowed and predicting no change gives 0.44. That supports a large change's direction, and not its size. The other quantities are unchecked. No measured shift was compared for Nb. Measured with Sr alone, in other stacks: the most negative of five caps of unknown dose (Kirsch et al., Applied Physics Letters, 2008), whose shifts were 0.25 to 0.6 V in size (Sivasubramani et al., VLSI Symposium 2007).", "limits": "There is no silicon channel, gate metal or fixed charge, and the layer was put at the interface by hand. The potentials have no explicit long-range electrostatics. PET-MAD's energies favour large dipoles more than r²SCAN's do, so it probably exaggerates differences between layers. The slab's free faces can set its gap. The melt's height is fixed by an assumed volume for each oxide, which the added thickness mostly repeats.", "note": "This is one small glass. Its step scatters from glass to glass by 0.6 to 1.2 V, depending on the layer, so only the mean of many is a prediction. A state's shares are as the DFT code divides it among the atoms, and another division would give other shares.", "zero_of_the_shifts": "The blank only adds HfO₂ to HfO₂, which should shift nothing, yet its vacuum step lies 0.26 ± 0.05 V from that of the stack with no layer, for an unknown cause. So the zero of these shifts is unsure by about that much, and those from the blank were mostly more negative than the measured ones.", "threshold_shift_of_all_cells_V": {"mean": -0.516, "standard_error": 0.071, "cells": 128, "mean_from_the_stack_with_no_layer": -0.252}, "r2SCAN": {"vacuum_step_hafnia_less_silica_eV": -1.35, "slab_gap_eV": 2.99, "highest_filled_state_shares": {"O": 0.95, "Si": 0.04, "Hf": 0.0, "Nb": 0.0, "Sr": 0.01}, "lowest_empty_state_shares": {"O": 0.34, "Si": 0.0, "Hf": 0.06, "Nb": 0.6, "Sr": 0.01}, "threshold_shift_V": -0.199, "largest_force_left_eV_per_angstrom": 0.319, "dopants": {"Nb": {"effective_coordination_number": 4.53, "oxygen_bond_angstrom": 1.904, "share_of_its_oxygens_on_Si": 0.32, "share_of_its_oxygens_on_Hf": 0.4}, "Sr": {"effective_coordination_number": 4.6, "oxygen_bond_angstrom": 2.541, "share_of_its_oxygens_on_Si": 0.73, "share_of_its_oxygens_on_Hf": 0.0}}, "Si_O_Si_bridges": 41, "oxygens_on_one_Si": 14, "O_O_bonds": 0}, "structure_from_the_learned_potentials": {"cell_angstrom": [10.5, 10.5, 30.0], "elements": "O O Si O O O O O O O Si O O O Si Si O O Si Si O O Si Si O O Si O Si Si O Si Si Si Si Si O Si Si O Si O Si O O O O O Si O O O O O O Si O O O O O O O Si O O Si O O O O O Hf O O Hf O O O O O Hf Hf Hf O Hf O O O O Hf O O O Hf O O Hf Hf O O O O O O O Hf O O O Hf Hf Hf O O O O O O O O Hf O O O Hf Hf Hf O Hf O Hf O O Hf O O O O Hf Hf Hf O O Nb Sr O Nb Nb O O O O O O O Nb Nb O O O O O O Sr Nb O O O", "tags": "0101110100101101000010010111110001110000000001010000111101111101111110002112122122111122222122111122112112122111211221212211211212222112112212211111111111111111111111111", "positions_angstrom": [[8.918, 8.432, 8.618], [3.362, 0.797, 12.275], [9.775, 1.052, 7.384], [8.113, 10.239, 10.386], [9.269, 7.889, 11.281], [5.732, 0.421, 11.229], [4.837, 8.443, 8.216], [8.399, 6.702, 13.702], [6.283, 1.078, 8.832], [0.777, 1.049, 6.797], [5.994, 8.096, 12.033], [5.702, 6.305, 5.787], [0.86, 9.974, 10.49], [4.865, 6.35, 10.148], [7.134, 6.383, 6.66], [8.016, 6.124, 15.194], [3.78, 4.45, 5.532], [2.109, 9.531, 5.672], [1.842, 8.138, 6.513], [5.511, 2.351, 8.186], [3.28, 4.038, 19.442], [2.535, 3.349, 7.486], [4.111, 5.93, 6.183], [8.145, 3.775, 10.698], [6.579, 3.515, 7.963], [6.853, 8.988, 13.101], [0.612, 0.978, 10.155], [4.367, 4.339, 11.841], [9.53, 7.567, 12.921], [8.309, 8.649, 10.156], [4.159, 5.885, 7.807], [8.142, 3.76, 7.685], [2.794, 3.078, 9.055], [0.107, 3.144, 12.351], [2.764, 4.684, 11.644], [4.47, 8.74, 16.037], [8.94, 2.442, 7.085], [2.239, 0.499, 6.37], [9.228, 8.556, 7.027], [8.087, 7.658, 6.258], [5.133, 6.892, 8.65], [8.111, 5.044, 6.66], [3.501, 2.99, 6.222], [4.367, 2.756, 9.255], [4.866, 2.257, 6.712], [0.118, 1.801, 11.48], [2.849, 6.98, 5.864], [6.879, 4.727, 11.012], [3.508, 9.333, 8.545], [3.264, 0.193, 7.651], [6.653, 6.576, 8.202], [2.259, 8.384, 8.082], [6.814, 8.098, 10.584], [2.722, 6.206, 12.259], [1.613, 3.807, 12.412], [4.235, 10.315, 11.456], [0.204, 7.961, 6.57], [2.473, 4.406, 10.031], [7.619, 2.253, 10.806], [5.813, 6.564, 12.499], [4.551, 8.798, 12.037], [10.265, 2.833, 13.91], [8.663, 4.085, 9.196], [6.957, 0.875, 10.309], [3.524, 9.765, 10.058], [9.382, 4.06, 11.728], [5.484, 5.433, 11.382], [1.855, 1.877, 9.551], [6.466, 5.786, 15.495], [9.102, 10.183, 6.775], [2.8, 1.732, 5.439], [9.939, 0.973, 9.004], [10.272, 7.947, 24.134], [6.902, 9.424, 19.396], [10.378, 1.144, 19.448], [6.771, 2.699, 24.136], [1.504, 5.752, 20.899], [1.524, 3.992, 24.508], [3.271, 1.224, 22.747], [8.752, 4.65, 15.333], [10.27, 9.198, 22.55], [3.272, 2.698, 24.134], [6.722, 0.906, 20.076], [10.105, 6.253, 20.275], [0.457, 6.898, 12.982], [7.714, 8.679, 17.526], [8.522, 1.553, 24.561], [3.271, 6.474, 22.749], [6.773, 6.474, 22.748], [8.52, 9.242, 24.508], [8.522, 5.361, 23.036], [8.598, 0.257, 20.966], [10.272, 6.476, 22.745], [1.52, 1.551, 24.559], [3.469, 2.387, 20.627], [6.455, 4.39, 18.328], [3.246, 8.879, 17.059], [9.924, 2.437, 20.77], [3.272, 7.948, 24.136], [5.021, 1.552, 24.56], [2.484, 7.914, 19.538], [8.901, 7.964, 20.758], [10.271, 1.225, 22.748], [4.059, 2.277, 16.27], [5.18, 5.384, 20.926], [5.022, 6.802, 24.56], [5.92, 6.031, 17.4], [6.771, 9.197, 22.552], [10.271, 3.949, 22.554], [4.759, 7.887, 20.546], [6.815, 7.857, 20.6], [10.146, 9.567, 19.989], [6.773, 7.946, 24.135], [4.119, 6.248, 18.101], [7.595, 9.981, 15.88], [5.017, 3.992, 24.509], [8.518, 3.994, 24.51], [2.06, 9.001, 13.439], [6.772, 1.224, 22.749], [1.452, 2.812, 20.631], [8.524, 6.801, 24.561], [5.021, 0.111, 23.036], [8.311, 5.411, 20.934], [10.4, 7.646, 18.88], [3.271, 3.948, 22.551], [3.518, 6.21, 19.978], [6.72, 4.186, 20.237], [1.52, 0.112, 23.033], [1.494, 5.653, 18.146], [5.021, 5.362, 23.036], [5.021, 9.242, 24.509], [8.52, 0.113, 23.036], [6.771, 3.947, 22.553], [7.112, 6.988, 18.78], [3.327, 9.547, 20.359], [1.52, 9.242, 24.507], [1.442, 10.098, 20.988], [10.128, 4.216, 19.553], [3.272, 9.196, 22.551], [10.272, 2.698, 24.136], [1.65, 7.77, 17.637], [1.521, 5.362, 23.036], [1.52, 6.801, 24.561], [6.188, 1.154, 18.132], [8.046, 10.0, 14.113], [1.462, 7.886, 10.787], [9.15, 9.984, 18.048], [2.28, 7.362, 13.986], [1.427, 3.925, 18.826], [1.448, 7.212, 15.668], [1.221, 2.538, 17.614], [5.806, 8.207, 16.82], [9.58, 9.05, 13.653], [7.992, 2.602, 20.226], [9.265, 2.008, 16.58], [0.724, 0.274, 15.785], [0.214, 0.732, 17.417], [5.555, 1.385, 16.39], [3.273, 0.861, 19.48], [6.781, 2.469, 15.428], [5.086, 0.055, 21.018], [5.468, 2.583, 20.516], [8.244, 1.255, 13.722], [1.089, 9.736, 18.255], [2.577, 0.922, 14.402], [8.69, 2.781, 15.077], [4.032, 7.71, 14.847], [8.461, 7.208, 16.339], [4.827, 10.272, 15.483]]}, "structure_after_r2SCAN": {"cell_angstrom": [10.5, 10.5, 30.0], "elements": "O O Si O O O O O O O Si O O O Si Si O O Si Si O O Si Si O O Si O Si Si O Si Si Si Si Si O Si Si O Si O Si O O O O O Si O O O O O O Si O O O O O O O Si O O Si O O O O O Hf O O Hf O O O O O Hf Hf Hf O Hf O O O O Hf O O O Hf O O Hf Hf O O O O O O O Hf O O O Hf Hf Hf O O O O O O O O Hf O O O Hf Hf Hf O Hf O Hf O O Hf O O O O Hf Hf Hf O O Nb Sr O Nb Nb O O O O O O O Nb Nb O O O O O O Sr Nb O O O", "tags": "0101110100101101000010010111110001110000000001010000111101111101111110002112122122111122222122111122112112122111211221212211211212222112112212211111111111111111111111111", "positions_angstrom": [[8.918, 8.432, 8.618], [3.293, 0.786, 12.286], [9.775, 1.052, 7.384], [8.065, 10.207, 10.357], [9.149, 7.702, 11.072], [5.682, 0.466, 11.242], [4.837, 8.443, 8.216], [8.251, 6.23, 13.274], [6.283, 1.078, 8.832], [0.777, 1.049, 6.797], [6.0, 8.12, 12.024], [5.702, 6.305, 5.787], [0.902, 9.921, 10.393], [4.843, 6.299, 10.118], [7.134, 6.383, 6.66], [7.773, 5.788, 14.776], [3.78, 4.45, 5.532], [2.109, 9.531, 5.672], [1.842, 8.138, 6.513], [5.511, 2.351, 8.186], [2.969, 3.534, 18.861], [2.535, 3.349, 7.486], [4.111, 5.93, 6.183], [8.125, 3.75, 10.69], [6.579, 3.515, 7.963], [7.039, 8.904, 12.976], [0.64, 0.937, 10.124], [4.34, 4.328, 11.82], [9.393, 7.177, 12.642], [8.199, 8.619, 10.092], [4.159, 5.885, 7.807], [8.142, 3.76, 7.685], [2.794, 3.078, 9.055], [0.112, 3.083, 12.339], [2.747, 4.648, 11.575], [4.137, 8.472, 15.917], [8.94, 2.442, 7.085], [2.239, 0.499, 6.37], [9.228, 8.556, 7.027], [8.087, 7.658, 6.258], [5.133, 6.892, 8.65], [8.111, 5.044, 6.66], [3.501, 2.99, 6.222], [4.367, 2.756, 9.255], [4.866, 2.257, 6.712], [0.194, 1.716, 11.495], [2.849, 6.98, 5.864], [6.87, 4.714, 11.024], [3.508, 9.333, 8.545], [3.264, 0.193, 7.651], [6.653, 6.576, 8.202], [2.259, 8.384, 8.082], [6.685, 8.117, 10.498], [2.685, 6.205, 12.055], [1.612, 3.782, 12.371], [4.206, 10.312, 11.488], [0.204, 7.961, 6.57], [2.441, 4.401, 9.977], [7.603, 2.234, 10.8], [5.743, 6.584, 12.458], [4.576, 8.851, 12.142], [10.303, 2.694, 13.886], [8.663, 4.085, 9.196], [6.923, 0.862, 10.323], [3.564, 9.738, 10.066], [9.379, 3.968, 11.711], [5.463, 5.426, 11.367], [1.868, 1.862, 9.534], [6.206, 5.468, 15.022], [9.102, 10.183, 6.775], [2.8, 1.732, 5.439], [9.939, 0.973, 9.004], [9.947, 7.409, 23.49], [6.525, 8.898, 18.922], [10.103, 0.636, 18.924], [6.447, 2.162, 23.492], [1.146, 5.118, 20.296], [1.2, 3.455, 23.864], [2.947, 0.686, 22.103], [8.496, 4.353, 15.09], [9.946, 8.661, 21.906], [2.947, 2.16, 23.49], [6.4, 0.387, 19.529], [9.791, 5.683, 19.59], [0.336, 6.511, 12.582], [7.402, 8.253, 17.084], [8.197, 1.016, 23.917], [2.947, 5.937, 22.105], [6.448, 5.936, 22.104], [8.196, 8.705, 23.864], [8.198, 4.824, 22.392], [8.287, -0.286, 20.362], [9.948, 5.939, 22.101], [1.196, 1.014, 23.915], [3.177, 1.778, 20.02], [5.98, 3.922, 17.677], [3.128, 8.5, 17.21], [9.596, 1.984, 20.178], [2.947, 7.41, 23.492], [4.697, 1.014, 23.916], [1.954, 7.324, 19.221], [8.557, 7.395, 20.131], [9.947, 0.688, 22.104], [3.869, 2.103, 15.773], [4.935, 4.979, 20.283], [4.698, 6.264, 23.916], [5.439, 5.611, 16.842], [6.446, 8.66, 21.908], [9.946, 3.411, 21.91], [4.396, 7.431, 19.839], [6.438, 7.23, 20.024], [9.845, 9.012, 19.509], [6.448, 7.409, 23.491], [3.576, 5.859, 17.534], [7.274, 9.736, 15.616], [4.693, 3.455, 23.865], [8.194, 3.456, 23.866], [1.816, 8.853, 13.166], [6.447, 0.687, 22.105], [1.151, 2.295, 20.002], [8.2, 6.264, 23.917], [4.697, -0.426, 22.392], [7.998, 4.864, 20.284], [10.064, 7.17, 18.267], [2.947, 3.41, 21.907], [3.141, 5.713, 19.482], [6.388, 3.671, 19.557], [1.196, -0.425, 22.389], [1.044, 5.099, 17.61], [4.697, 4.825, 22.392], [4.696, 8.704, 23.865], [8.196, -0.425, 22.392], [6.447, 3.409, 21.909], [6.742, 6.426, 18.198], [3.015, 9.063, 19.391], [1.195, 8.705, 23.863], [1.193, 9.644, 20.325], [9.816, 3.639, 18.924], [2.947, 8.659, 21.907], [9.947, 2.16, 23.492], [1.371, 7.185, 17.209], [1.196, 4.825, 22.392], [1.196, 6.264, 23.917], [5.89, 0.767, 17.643], [8.317, 9.789, 14.091], [1.249, 7.744, 10.5], [8.819, 9.545, 17.685], [1.983, 7.199, 13.679], [1.16, 3.338, 18.232], [0.997, 6.964, 15.286], [1.001, 1.916, 16.991], [5.519, 7.808, 16.43], [9.576, 8.522, 13.5], [7.671, 2.092, 19.614], [8.918, 1.803, 16.488], [-0.332, -0.136, 15.187], [-0.186, 0.251, 16.995], [5.301, 1.117, 15.901], [2.924, 0.468, 18.679], [6.619, 2.144, 14.974], [4.618, -0.344, 20.348], [5.146, 2.129, 19.934], [8.359, 1.004, 13.479], [0.809, 9.254, 17.585], [1.989, 0.812, 14.13], [8.533, 2.481, 14.88], [3.576, 7.437, 14.803], [8.221, 6.955, 15.811], [4.368, 9.97, 15.322]]}, "run_times": ["melt and quench of 2 cells with the learned potential PET-MAD, 64 runs (169 atoms): 2,205 to 4,944 s each on 4 vCPUs (AMD EPYC, Intel Xeon).", "r²SCAN relaxation, 128 runs (169 atoms): 111 to 1,099 s each on 16 vCPUs (AMD EPYC, Intel Xeon).", "HSE06 single point, 4 runs (169 atoms): 455 to 618 s each on 16 vCPUs (AMD EPYC)."]}